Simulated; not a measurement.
{"material": "amorphous Fe₆₆P₂₂B₁₂", "nominal_atomic_percent": {"B": 12.0, "Fe": 66.0, "P": 22.0}, "how_its_cells_were_made": "The learned potential PET-OMat-S 1.0 cooled 4 melts of about 100 atoms (starting temperature 2200 to 2500 K) at 61 to 68 K/ps, with its pressure corrected to DFT's, to 45% of their starting temperature, and then to 300 K in a few ps. VASP, in r²SCAN at one k-point, with collinear spin from a ferromagnetic start, then relaxed each glass's atoms and volume at 0 K. So fast a quench leaves more disorder than a real glass has, and the composition may really crystallise or unmix.", "cell": "Number 1 of 4. One cell's values scatter about the glass's.", "atoms_in_the_cell": {"B": 12, "Fe": 66, "P": 22}, "structure": {"method": "A learned potential's quench, relaxed in r²SCAN by VASP.", "cubic_cell_side_angstrom": 10.33, "positions_angstrom": {"B": [[3.79, 3.96, 4.08], [9.54, 1.39, 8.5], [3.18, 2.38, 4.51], [1.26, 0.79, 6.63], [5.23, 1.09, 6.14], [8.29, 7.01, 1.59], [4.37, 9.95, 6.51], [0.91, 4.97, 0.33], [5.16, 6.83, 6.58], [3.05, 2.17, 8.86], [5.67, 8.67, 9.26], [5.97, 1.33, 4.38]], "Fe": [[5.8, 0.13, 7.97], [0.34, 10.05, 2.58], [2.06, 3.35, 3.02], [6.52, 8.3, 7.34], [9.27, 7.8, 7.44], [5.8, 3.4, 0.74], [9.78, 1.74, 6.53], [9.28, 8.54, 0.94], [4.1, 5.04, 2.44], [4.77, 4.86, 7.14], [2.57, 4.16, 5.67], [9.32, 2.07, 2.67], [2.91, 5.41, 10.27], [0.06, 4.17, 2.0], [7.15, 1.8, 6.11], [4.7, 2.48, 2.95], [6.32, 9.77, 5.33], [3.02, 8.63, 2.45], [6.47, 5.97, 1.24], [0.51, 9.89, 8.07], [3.16, 1.74, 6.63], [2.59, 4.07, 8.11], [1.14, 1.86, 8.41], [2.93, 8.16, 10.05], [8.88, 4.09, 7.09], [10.27, 9.67, 5.42], [9.62, 3.05, 10.09], [7.67, 2.1, 8.61], [6.66, 7.13, 4.78], [3.17, 0.09, 8.48], [1.73, 3.1, 0.04], [7.02, 2.81, 3.32], [9.2, 5.65, 0.45], [4.77, 5.59, 4.92], [1.33, 1.51, 4.68], [0.62, 6.86, 9.73], [9.64, 0.64, 0.05], [8.27, 10.31, 7.33], [5.19, 6.64, 9.23], [4.35, 8.2, 5.21], [5.32, 8.44, 0.95], [3.95, 1.65, 0.18], [4.06, 0.43, 4.47], [5.01, 2.47, 8.24], [7.45, 7.31, 9.75], [1.74, 6.24, 1.93], [7.08, 5.99, 7.19], [8.26, 5.57, 3.05], [7.2, 9.82, 10.04], [7.18, 8.44, 2.38], [1.32, 7.64, 4.31], [7.32, 4.59, 9.42], [7.29, 4.49, 5.17], [4.07, 8.27, 7.81], [8.34, 0.37, 4.34], [1.67, 0.01, 0.23], [7.62, 1.81, 0.96], [2.39, 9.53, 6.18], [2.76, 1.0, 2.43], [5.07, 3.03, 5.42], [9.29, 7.91, 3.47], [5.98, 0.46, 2.33], [2.86, 6.58, 6.29], [0.67, 5.74, 7.18], [0.16, 3.91, 4.79], [9.14, 6.26, 5.47]], "P": [[9.12, 5.85, 8.5], [0.93, 7.89, 6.51], [5.22, 8.8, 3.31], [5.95, 1.31, 9.97], [8.76, 2.63, 4.77], [3.19, 6.6, 3.83], [3.86, 9.98, 0.74], [6.66, 3.68, 7.22], [4.19, 6.7, 1.11], [3.52, 3.48, 1.19], [9.11, 8.99, 9.2], [0.82, 1.83, 1.55], [0.19, 5.76, 3.59], [8.24, 8.59, 5.61], [8.4, 10.27, 1.99], [8.08, 3.93, 1.38], [0.78, 3.53, 6.93], [1.99, 9.77, 4.04], [2.51, 6.55, 8.47], [6.08, 4.86, 3.29], [4.67, 4.45, 9.37], [1.07, 8.26, 1.18]]}}, "density": {"method": "The volume that VASP's r²SCAN gave after the learned potential's quench.", "known_error": "Against 31 measured amorphous metals it was 3% high on average, and its root-mean-square error in a change was 9%.", "g_per_cm3": 6.77}}